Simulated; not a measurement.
{"formula": "Sr3Au2In4", "space_group": "C2/m", "property": "optical response and colour of a metal", "method": {"name": "r²SCAN", "program": "dft", "known_error": "In our tests on 21 metals, its reflectance near 633 nm missed the measured one by 4 percentage points in the median, but by 19 to 28 in copper, TiN and AuAl₂, and in an earlier test by 38 in VN."}, "notes": ["The spectrum is that of independent particles, without local fields or spin–orbit coupling. The free electrons' damping isn't calculated, but taken as 0.1 eV. The transitions between bands are smeared by 0.1 eV, and their lifetimes, which would smooth peaks and dips, are left out.", "A reflectance is a flat surface's at normal incidence, and the colour is that of its mirror reflection in daylight. They and ε are means over polarisations. The film is free-standing and has that mean ε, and the sunlight is AM1.5G. The sphere is far smaller than the wavelength, and a value for a range is a mean over photon energy.", "r²SCAN puts the filled d bands of Au too high, so any transitions from them begin too low, in a true metal by some tenths of an eV.", "The lowest plasmon is taken as the first energy at which ε₁ rises through zero with an ε₂ under 2, or under 5 if that zero is sharp. The strongest peak of energy loss can lie far higher. Over 8 eV ε₁ often grazes zero, so the plasmon can be many eV wide, and another zero could have counted. Its energy hasn't been tested against measurement."], "values": {"unscreened_plasma_energy_of_free_electrons_eV": 3.23, "least_unscreened_plasma_energy_over_polarisations_eV": 2.33, "polarisation_of_plasmon_and_onset": "in the direction in which the crystal conducts best", "lowest_plasmon_eV": 10.86, "interband_onset_eV": null, "reflectance_percent": {"450 nm": 52, "550 nm": 62, "633 nm": 61, "650 nm": 61}, "permittivity_at_633_nm": {"ε1": -6.1, "ε2": 22}, "interband_ε2": {"0.5 eV": 45, "0.75 eV": 25, "1 eV": 21, "1.25 eV": 23, "1.5 eV": 30, "2 eV": 21, "3 eV": 8.7, "5 eV": 4.7}, "plasmonic_quality_−ε1/ε2_at_633_nm": 0.27, "colour_CIELAB": {"L*": 82, "a*": -3, "b*": 8, "C*": 9}, "sunlight_absorbed_by_an_opaque_piece_percent": 42, "daylight_through_a_10_nm_film_percent": 26, "width_of_hyperbolic_range_eV": 0.0, "absorption_of_a_small_sphere_in_water_um2_per_um3": {"400 to 700 nm": 22, "700 to 1350 nm": 5.0}, "mean_interband_ε2_from_800_to_2500_nm": 26}, "structure": {"cell": {"a": 11.858, "b": 4.81, "c": 9.548, "beta": 112.14}, "sites": [["Sr", "2a", 0, 0, 0], ["Sr", "4i", 0.3155, 0, 0.3615], ["Au", "4i", 0.4011, 0, 0.7328], ["In", "4i", 0.0152, 0, 0.3525], ["In", "4i", 0.2546, 0, 0.9129]], "relaxed_in": "r²SCAN", "starting_structure": "a calculated one from the Alexandria database"}, "ground_state": {"method": "r²SCAN", "program": "dft", "energy_above_hull_meV_per_atom": 14, "magnetic_order": "none"}, "notes_on_the_results": {"notes": ["The free electrons' plasma energy is 3.23 eV (4.0 along b, 3.2 along c and 2.3 perpendicular to the bc plane). The plasmon is given for light polarised in the direction in which the crystal conducts best. That polarisation's ε₁ first rises through zero at 1.06 eV, but with an ε₂ of 18 that is too damped to count as a plasmon. The lowest zero that is sharp, or has little loss, is the plasmon at 10.86 eV.", "Up to 8 eV, the mean ε₂ of the transitions between bands has a local peak of 31 at 1.5 eV. For light polarised in the direction in which the crystal conducts best, the ε₂ of the transitions between bands is already over 1 at 0.3 eV, the lowest energy that is looked at, so no onset is given. A clear window, in which it stays under 1 just above the plasmon, is looked for only where the plasmon lies under 5 eV.", "At 633 nm, depending on the polarisation, the reflectance runs from 58 to 66%, a contrast of 8 points.", "The absorption of a small sphere of it in water has no strong, clear peak between 0.5 and 5 eV, but rises to 105 μm² per μm³ by 5 eV. The sphere's plasmon needs ε₁ near −3.5 and a small ε₂.", "From 0.39 eV to 1.05 eV, ε₁ is negative for one polarisation and positive for another, and that is the widest of several such stretches. But to count as hyperbolic it has to be larger in size than ε₂ in both, and no such range is 0.05 eV wide. Within that stretch it comes nearest at 0.76 eV, where ε is −15 + 25i at 4° from c and 14 + 30i nearly perpendicular to the bc plane."]}, "run_times": {"this_property": ["r²SCAN single point with independent-particle optics (9 atoms, 240 k-points, 120-point k-mesh for the optics, 145 bands, k·p interpolation between the k-points): 2.0 min on 4 vCPUs (AMD EPYC)."]}}